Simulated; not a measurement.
{"formula": "C12H12N2O7", "space_group": "P2_12_12", "property": "spin–orbit splittings at the band edges", "method": {"name": "r²SCAN with spin–orbit coupling", "program": "dft", "known_error": "In our tests on 11 semiconductors with no atom heavier than tellurium, r²SCAN's split-off energies were typically 5% under the measured ones (in Carrier and Wei, arXiv:cond-mat/0403409), while its gaps are usually too narrow, and its spin splittings have had only one test against measurement (Sakano et al., arXiv:1205.3005)."}, "notes": ["The bands, and so the gap, were made self-consistent with spin–orbit coupling, with no atom moved.", "Coordinates of k are in the reciprocal axes of the conventional cell.", "The remaining notes are on the crystal's structure and ground state.", "In a crystal of molecules, the gap in r²SCAN+rVV10 was typically 35 to 45% narrower than by G₀W₀ in our tests."], "caution": "The crystal's structure or ground state is in some doubt; see the notes after the results.", "structure": {"cell": {"a": 7.37, "b": 23.001, "c": 3.553}, "sites": [["C", "4c", 0.0188, 0.3841, 0.0934], ["C", "4c", 0.0015, 0.676, 0.1971], ["C", "4c", 0.1225, 0.5778, 0.1435], ["C", "4c", 0.1931, 0.1524, 0.6097], ["C", "4c", 0.191, 0.4047, -0.0705], ["C", "4c", 0.1724, 0.6923, 0.3517], ["H", "4c", 0.0613, 0.1624, 0.4928], ["H", "4c", 0.0937, 0.9826, 0.3767], ["H", "4c", 0.1148, 0.5322, 0.0671], ["H", "4c", 0.119, 0.0651, 0.6718], ["H", "4c", 0.1967, 0.7366, 0.4394], ["H", "4c", 0.2576, 0.3253, -0.0013], ["O", "2a", 0, 0, 0.5404], ["O", "4c", 0.1276, 0.2879, 0.1505], ["O", "4c", 0.1826, 0.8648, 0.1052], ["O", "4c", 0.2146, 0.4553, 0.8286], ["N", "4c", 0.219, 0.096, 0.7141]], "relaxed_in": "r²SCAN+rVV10", "starting_structure": "a measured one from the Crystallography Open Database"}, "values": {"r²SCAN_gap_without_the_coupling_eV": 3.12, "r²SCAN_gap_with_the_coupling_eV": 3.12, "valence_top_at": "Γ", "conduction_bottom_at": "zone-boundary point k = (0, 0, 0.5)", "valence_spin_splitting_meV": 0, "valence_spin_splitting_coefficient_α_eV_Å": "under 0.05", "conduction_spin_splitting_meV": 0, "conduction_spin_splitting_coefficient_α_eV_Å": "under 0.05"}, "ground_state": {"method": "r²SCAN+rVV10", "program": "dft", "energy_above_hull_meV_per_atom": 173, "magnetic_order": "none"}, "notes_on_the_results": {"notes": ["Without the coupling, neither edge is a threefold level that lies clear of the other bands, so no split-off energy is given.", "Spins at the valence edge: the band's two branches lie within 1 meV of each other. Near Γ they have no splitting that is linear in k, or one with a coefficient under 0.05 eV Å.", "Spins at the conduction edge: the band's two branches lie within 1 meV of each other. Near the zone-boundary point k = (0, 0, 0.5) they have no splitting that is linear in k, or one with a coefficient under 0.05 eV Å.", "The remaining notes are on the crystal's structure and ground state.", "The crystal's relaxation moved far from the starting structure."]}, "run_times": {"this_property": ["r²SCAN single point, 2 runs (66 atoms): 8 s (21 k-points) and 23 s (64 k-points) on 16 vCPUs.", "r²SCAN single point with band energies, 3 runs (66 atoms, 21 k-points): from 12 s (bands at 18 k-points) to 41 s (bands at 52 k-points) on 16 vCPUs, summing to 78 s.", "r²SCAN+SOC single point with band energies (66 atoms, 21 k-points, with a search for the band edges over many further k-points): 1.7 min on 16 vCPUs (AMD EPYC).", "Together these used 56 vCPU-minutes."]}}